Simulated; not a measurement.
{"formula": "Hf3Rh2Cu", "space_group": "P4/mmm", "property": "orbital make-up of the electronic states", "method": {"name": "r²SCAN, with Löwdin's projections of the states", "program": "our DFT code", "known_error": "In our tests on 61 crystals, our DFT code and VASP agreed within 0.05 eV on a centre and 1 point on a share nine times in ten, but another choice of orbitals often changes a share by 10 to 60% of itself, and typically moves a centre by 0.1 eV, or by 0.3 for an early metal's d and 0.7 for a metal's p."}, "notes": ["Our DFT code projects the states on free atoms' orbitals, made orthogonal by Löwdin's method, and our own script averages over energy, so counts and shares are approximate.", "A shell's centre is the mean energy of the middle 80% of its filled states, over all its element's atoms, and its marks are the means around their 10% and 90% points. Its count includes its share of the bonds, so a formally empty shell has one too.", "Energies are from the Fermi level, and states are counted down to −12 eV, or −17 for Hf 5d. A shell may have gaps between its marks, so its centre is a mean and needn't be a level. Weight in a distant band can pull a mark far out, and the centre too.", "Densities of states are of both spins, and are converged to about 5%, except beside narrow peaks and in dips. Those at the Fermi level are averaged over about 0.1 eV, so beside a steep edge they take in its tail.", "The rest of the states lies in shells that aren't named, such as most elements' outer s, or in no orbital, as between the atoms. Most metals' empty p shells aren't projected on, so their neighbours' counts and shares take in part of that weight.", "These states are calculated without spin–orbit coupling, which would split Hf 5d."], "values": {"filled_shells": {"Hf 5d": {"electrons_per_atom": 3.0, "centre_eV": -2.9, "lower_mark_eV": -5.0, "upper_mark_eV": -0.4}, "Rh 4d": {"electrons_per_atom": 8.3, "centre_eV": -3.42, "lower_mark_eV": -4.8, "upper_mark_eV": -1.7}, "Cu 3d": {"electrons_per_atom": 9.6, "centre_eV": -3.48, "lower_mark_eV": -4.3, "upper_mark_eV": -2.5}}, "states_at_the_fermi_level_per_eV_per_atom": 0.68, "mean_states_per_eV_per_atom_in_ranges_from_the_fermi_level": {"−1.5 to 0 eV": 0.58, "−0.3 to 0 eV": 0.67, "0 to 0.3 eV": 0.75, "0 to 1.5 eV": 0.96}, "shares_at_the_fermi_level_percent": {"Hf 5d": 56, "Rh 4d": 23, "Cu 3d": 5, "the rest": 16}, "states_at_the_fermi_level_per_eV_per_atom_of_its_element": {"Hf 5d": 0.76, "Rh 4d": 0.47, "Cu 3d": 0.2}}, "structure": {"cell": {"a": 3.263, "c": 9.606}, "sites": [["Hf", "1a", 0, 0, 0], ["Hf", "2g", 0, 0, 0.3346], ["Rh", "2h", 0.5, 0.5, 0.1664], ["Cu", "1d", 0.5, 0.5, 0.5]], "relaxed_in": "r²SCAN", "starting_structure": "a calculated one from the Alexandria database"}, "ground_state": {"method": "r²SCAN", "program": "our DFT code", "energy_above_hull_meV_per_atom": 52, "magnetic_order": "none"}, "notes_on_the_results": {"notes": ["Within 1.5 eV of the Fermi level the density of states, per eV and atom and averaged over about 0.1 eV, is highest (1.37) at +1.45 eV. Within 1.5 eV of the Fermi level it is lowest (0.33) at the lower end of that range."]}, "run_times": {"this_property": ["Our DFT code, r²SCAN single point with density of states (6 atoms, 484 k-points, 2,800-point k-mesh for the density of states): 44 s on 4 vCPUs (AMD EPYC)."]}}